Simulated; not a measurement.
{"subject": "A step of wet etching: the Si–O bond of Si(OSiH₃)₂(OCH₃)–OSiH₃, attacked in water by water, with 3 further water molecules", "context": "The cluster is a free molecule that stands for one site of SiO₂, with no lattice to hold it. The etchant is met in rinses and every aqueous bath. Clusters and etchants are crossed systematically, so this needn't be a workable etch, and one step's rate isn't a film's etch rate.", "cluster_smiles": "CO[Si:1](O[SiH3])(O[SiH3])[O:2][SiH3]", "etchant_smiles": "[OH2:3]", "numbered_atoms": "1 is the centre, 2 leaves it, and 3 or an atom like it attacks. Protons on N, O, S and halogens are free to move, so the names are of the starting forms.", "total_charge": 0, "method": {"search": "A learned potential (OrbMol-v2), with a correction for the solvent that we fitted to DFT, searched at random for the complexes, intermediates and saddles, with protons passing directly or by way of the other molecules. It kept only paths on which the named etchant breaks the named bond, though a water may bind the centre too, and which leave the cluster's other bonds whole. So an attack by another of the molecules, on another bond or on a capping group may be faster. Most of that search ran on a quicker network that we taught to copy the potential, which then refined the lowest. All structures are closed shells, so no path by way of radicals, or of the solid's own electrons and holes, was searched.", "structures_and_vibrations": "B3LYP-D4 in PySCF, in a C-PCM continuum of water with SMD's radii (but at least 2 Å for metals), then converged the lowest candidates, followed each saddle downhill to both its ends by relaxations in short steps, and gave the vibrations, by differences of its forces. Its basis is def2-SVP on H to F, and def2-TZVP on heavier atoms without the main groups' f functions, with diffuse functions on N, chalcogens and halogens. Every structure, vibration and energy here is from DFT or beyond. ", "energies": "Final energies are single points by PySCF, in the def2-TZVPD basis with density fitting, in SMD's continuum of water at 25 °C, with SMD18's radii for Br and I and at least 2 Å for each metal. Elements past Kr have def2's scalar-relativistic core potentials, and there is no other relativity, no spin–orbit coupling and no counterpoise correction. The second continuum is C-PCM, with 1.2 times the van der Waals radii (1.32 Å for H, and at least 2.4 Å for metals) and no surface tensions. The values in a vacuum are on the same structures. There most ions with two or more negative charges don't bind their last electrons, which only the basis holds in. CCSD(T) is a composite estimate of its basis limit in a vacuum, with ωB97M-V's solvation energy added: Hartree–Fock in quadruple zeta, MP2's correlation extrapolated from triple and quadruple zeta (both by PySCF), and Psi4's DLPNO-CCSD(T) less its local MP2 in triple zeta, with its normal cut-offs, but for a tight one on pairs and looser ones on triples. The bases are jun-cc-pV(n+d)Z for H, B to F and Al to Cl, cc-pwCVnZ for the d block, and aug-cc-pwCVnZ less its highest diffuse shell for the heavier p block, with core potentials from Cu on. The d block's outer cores and the heavier p block's d shells are correlated, and other cores are frozen. On 14 small reactions of ours, the local approximation was 0.014 eV (0.6% of their mean size) from canonical CCSD(T) on average, and at most 0.04 eV (3%), and bound every complex a little too weakly.", "charges_and_bond_orders": "Charges, Wiberg's bond orders (both in intrinsic atomic orbitals) and frontier levels are ωB97M-V's in SMD. Atoms are numbered by their lines in that point's own structure, and angles are in degrees.", "free_energies": "A free energy adds to each method's energy the zero-point and thermal terms of a rigid rotor and harmonic oscillator, with Grimme's free-rotor entropy for soft modes, at 1 mol/L. Each state is the lowest arrangement that was found for it, with no symmetry number or entropy of conformers, so values are for one bond. Changes of conformer and of hydrogen bonds, the moves of protons away from an intermediate's centre or within the reactants' and products' complexes, and a metal's uptake of water are all taken to be fast.", "barriers_and_rates": "The barrier is the largest rise in free energy along the path, from the separate reactants, their complex, or any intermediate that is reached before that rise's top. B3LYP-D4, with estimated thermal terms, judges which minima off the path are so reached. But where such a minimum seemed deep enough to raise the barrier, and its way in lay within about 30 kJ/mol of that top, ωB97M-V at 25 °C settles it for all methods. Every method's barrier is along the path that is lowest by ωB97M-V, which needn't be its own lowest. Rates are Eyring's, with no tunnelling or recrossing. The continuum is that of pure water at 25 °C at every temperature, which is a rough stand-in for a hot or concentrated bath, and its own entropy is counted in the energy. Bringing molecules together costs a gas's entropy here, so a barrier from the separate reactants probably grows too fast with temperature, by roughly 15 kJ/mol in 100 K, and these rates give no reliable activation energy."}, "known_errors": "These calculations missed their check against measurements, in every method. On 31 measured rates of molecules in water, ωB97M-V's barriers are 13 kJ/mol (17%) off on average, which is over a hundredfold in rate. It orders 49 of 53 clearly different pairs of molecules' rates rightly, but its differences are about as far off as the measured ones are large. Against 19 etch rates of Si, Ge and their compounds, each taken as one site's barrier, it's 27 kJ/mol (30%) off, and orders only 16 of 21 clear pairs rightly, so it doesn't predict selectivities. Its 22 activation energies are 30 kJ/mol (51%) too low on average. No molecule tested an oxidation, fluoride's attack on Si, or any bond of Si or Ge but Si–O, and nothing tested HfO₂, ZrO₂, a low-k film or any III–V compound but AlN. For Si–O bonds, ωB97M-V's barriers are 13 kJ/mol (19%) too high on average for four methylsiloxanes with H₃O⁺ and OH⁻, but 30 (30%) too low against six etch rates of silica. In our own tests, three new searches in place of the one, with an earlier and less thorough way of following them up, moved 102 barriers by 4 kJ/mol (6%) on average, 13 of them by over 10, and by at most 26. Converging and vibrating the structures again in a triple-zeta basis on every atom moved 21 smaller cases' barriers by 1.2 kJ/mol (1.4%) on average, and by at most 4. The forces leave out the grid's response. Adding it, on a finer grid, moved 34 structures' free energies by 0.3 kJ/mol on average (0.4% of a typical barrier), and by at most 3.", "separate_reactants": {"about": "The zero of every level is the cluster alone at 1 mol/L, and the etchant together with its waters at 13.8 mol/L, which is pure water's 55.3 shared among such clusters, each in the continuum.", "cluster": {"centre": "Si3", "centre's_charge": 1.95, "centre's_neighbours": [{"atoms": "Si3–O8", "group": "O(Si), which leaves", "length_ang": 1.622, "bond_order": 0.72, "charge": -1.02, "hydrogen_bonds_accepted": 0}, {"atoms": "Si3–O2", "group": "O(C)", "length_ang": 1.626, "bond_order": 0.74, "charge": -0.76, "hydrogen_bonds_accepted": 0, "angle_from_the_leaving_atom": 110}, {"atoms": "Si3–O4", "group": "O(Si)", "length_ang": 1.621, "bond_order": 0.73, "charge": -1.01, "hydrogen_bonds_accepted": 0, "angle_from_the_leaving_atom": 109}, {"atoms": "Si3–O6", "group": "O(Si)", "length_ang": 1.615, "bond_order": 0.74, "charge": -1.01, "hydrogen_bonds_accepted": 0, "angle_from_the_leaving_atom": 111}], "highest_filled_eV": -10.822, "lowest_empty_eV": 0.774}, "etchant_with_its_waters": {"molecules": "4 H₂O", "highest_filled_eV": -11.552}}, "mechanism": "associative: the centre takes a new group, and the bond breaks afterwards", "lowest_path_found": [{"point": "the reactants' complex", "molecules": "Si₄CH₁₂O₄ + 4 H₂O", "free_energy_at_25_C_kJ_per_mol": {"ωB97M-V": 20.0, "PBE0-D3(BJ)": 18.4, "r²SCAN-D4": 16.9, "LC-ωPBE-D3(BJ)": 21.4, "ωB97M-V in C-PCM": 23.9}, "energy_without_thermal_terms_by_ωB97M-V_kJ_per_mol": -29.9, "centre": "Si3", "centre's_charge": 1.94, "centre's_neighbours": [{"atoms": "Si3–O8", "group": "O(Si), which leaves", "length_ang": 1.634, "bond_order": 0.71, "charge": -1.01, "hydrogen_bonds_accepted": 1}, {"atoms": "Si3–O2", "group": "O(C)", "length_ang": 1.63, "bond_order": 0.72, "charge": -0.74, "hydrogen_bonds_accepted": 1, "angle_from_the_leaving_atom": 110}, {"atoms": "Si3–O4", "group": "O(Si)", "length_ang": 1.616, "bond_order": 0.74, "charge": -1.01, "hydrogen_bonds_accepted": 0, "angle_from_the_leaving_atom": 107}, {"atoms": "Si3–O6", "group": "O(Si)", "length_ang": 1.609, "bond_order": 0.76, "charge": -1.0, "hydrogen_bonds_accepted": 0, "angle_from_the_leaving_atom": 111}], "imaginary_modes_counted_as_real_per_cm": ["9i", "6i"]}, {"point": "saddle 1", "what": "Between the two ends of its descents, Si3–O12 forms.", "unstable_mode_per_cm": "93i", "that_mode_mostly_changes": ["Si3–O12"], "free_energy_at_25_C_kJ_per_mol": {"ωB97M-V": 59.0, "PBE0-D3(BJ)": 63.5, "r²SCAN-D4": 58.5, "LC-ωPBE-D3(BJ)": 61.9, "ωB97M-V in C-PCM": 64.0}, "energy_without_thermal_terms_by_ωB97M-V_kJ_per_mol": -2.7, "centre": "Si3", "centre's_charge": 1.88, "centre's_neighbours": [{"atoms": "Si3–O8", "group": "O(Si), which leaves", "length_ang": 1.639, "bond_order": 0.72, "charge": -1.01, "hydrogen_bonds_accepted": 0}, {"atoms": "Si3–O2", "group": "O(C)", "length_ang": 1.649, "bond_order": 0.7, "charge": -0.72, "hydrogen_bonds_accepted": 1, "angle_from_the_leaving_atom": 117}, {"atoms": "Si3–O4", "group": "O(Si)", "length_ang": 1.687, "bond_order": 0.62, "charge": -1.02, "hydrogen_bonds_accepted": 0, "angle_from_the_leaving_atom": 99}, {"atoms": "Si3–O6", "group": "O(Si)", "length_ang": 1.64, "bond_order": 0.71, "charge": -1.01, "hydrogen_bonds_accepted": 0, "angle_from_the_leaving_atom": 120}, {"atoms": "Si3–O12", "group": "OH₂", "length_ang": 2.215, "bond_order": 0.24, "charge": -0.72, "hydrogen_bonds_accepted": 0, "angle_from_the_leaving_atom": 80}]}, {"point": "intermediate 1", "what": "an adduct", "molecules": "Si₄CH₁₄O₅ + 3 H₂O", "free_energy_at_25_C_kJ_per_mol": {"ωB97M-V": 56.0, "PBE0-D3(BJ)": 59.7, "r²SCAN-D4": 53.8, "LC-ωPBE-D3(BJ)": 57.5, "ωB97M-V in C-PCM": 60.5}, "energy_without_thermal_terms_by_ωB97M-V_kJ_per_mol": -6.8, "centre": "Si3", "centre's_charge": 1.86, "centre's_neighbours": [{"atoms": "Si3–O8", "group": "O(Si), which leaves", "length_ang": 1.653, "bond_order": 0.7, "charge": -1.01, "hydrogen_bonds_accepted": 0}, {"atoms": "Si3–O2", "group": "O(C)", "length_ang": 1.661, "bond_order": 0.69, "charge": -0.72, "hydrogen_bonds_accepted": 1, "angle_from_the_leaving_atom": 121}, {"atoms": "Si3–O4", "group": "O(Si)", "length_ang": 1.711, "bond_order": 0.59, "charge": -1.02, "hydrogen_bonds_accepted": 0, "angle_from_the_leaving_atom": 96}, {"atoms": "Si3–O6", "group": "O(Si)", "length_ang": 1.654, "bond_order": 0.69, "charge": -1.01, "hydrogen_bonds_accepted": 0, "angle_from_the_leaving_atom": 119}, {"atoms": "Si3–O12", "group": "OH₂", "length_ang": 2.012, "bond_order": 0.33, "charge": -0.7, "hydrogen_bonds_accepted": 0, "angle_from_the_leaving_atom": 83}]}, {"point": "saddle 2", "what": "Between the two ends of its descents, H33 moves from O12 to O13.", "unstable_mode_per_cm": "454i", "that_mode_mostly_changes": ["O13–H33", "O12–H33"], "free_energy_at_25_C_kJ_per_mol": {"ωB97M-V": 82.0, "PBE0-D3(BJ)": 79.6, "r²SCAN-D4": 70.1, "LC-ωPBE-D3(BJ)": 80.0, "ωB97M-V in C-PCM": 87.8}, "energy_without_thermal_terms_by_ωB97M-V_kJ_per_mol": 22.1, "note": "By ωB97M-V, with the thermal terms, it lies under a neighbouring minimum, and so is no barrier from that side.", "centre": "Si3", "centre's_charge": 1.86, "centre's_neighbours": [{"atoms": "Si3–O8", "group": "O(Si), which leaves", "length_ang": 1.749, "bond_order": 0.56, "charge": -1.03, "hydrogen_bonds_accepted": 0}, {"atoms": "Si3–O2", "group": "O(C)", "length_ang": 1.67, "bond_order": 0.7, "charge": -0.74, "hydrogen_bonds_accepted": 0, "angle_from_the_leaving_atom": 90}, {"atoms": "Si3–O4", "group": "O(Si)", "length_ang": 1.75, "bond_order": 0.55, "charge": -1.0, "hydrogen_bonds_accepted": 1, "angle_from_the_leaving_atom": 173}, {"atoms": "Si3–O6", "group": "O(Si)", "length_ang": 1.675, "bond_order": 0.65, "charge": -1.01, "hydrogen_bonds_accepted": 0, "angle_from_the_leaving_atom": 93}, {"atoms": "Si3–O12", "group": "OH₂", "length_ang": 1.752, "bond_order": 0.55, "charge": -0.75, "hydrogen_bonds_accepted": 0, "angle_from_the_leaving_atom": 87}], "other_changing_bonds": [{"atoms": "O12–H33", "length_ang": 1.198, "bond_order": 0.42}, {"atoms": "O13–H33", "length_ang": 1.212, "bond_order": 0.41}]}, {"point": "intermediate 2", "what": "an adduct", "molecules": "Si₄CH₁₃O₅⁻ + H₃O⁺ + 2 H₂O", "free_energy_at_25_C_kJ_per_mol": {"ωB97M-V": 84.3, "PBE0-D3(BJ)": 82.9, "r²SCAN-D4": 72.7, "LC-ωPBE-D3(BJ)": 84.5, "ωB97M-V in C-PCM": 91.8}, "energy_without_thermal_terms_by_ωB97M-V_kJ_per_mol": 11.7, "centre": "Si3", "centre's_charge": 1.84, "centre's_neighbours": [{"atoms": "Si3–O8", "group": "O(Si), which leaves", "length_ang": 1.757, "bond_order": 0.56, "charge": -1.03, "hydrogen_bonds_accepted": 0}, {"atoms": "Si3–O2", "group": "O(C)", "length_ang": 1.694, "bond_order": 0.63, "charge": -0.73, "hydrogen_bonds_accepted": 1, "angle_from_the_leaving_atom": 90}, {"atoms": "Si3–O4", "group": "O(Si)", "length_ang": 1.801, "bond_order": 0.49, "charge": -0.97, "hydrogen_bonds_accepted": 1, "angle_from_the_leaving_atom": 178}, {"atoms": "Si3–O6", "group": "O(Si)", "length_ang": 1.673, "bond_order": 0.66, "charge": -1.0, "hydrogen_bonds_accepted": 0, "angle_from_the_leaving_atom": 93}, {"atoms": "Si3–O12", "group": "OH", "length_ang": 1.692, "bond_order": 0.68, "charge": -0.86, "hydrogen_bonds_accepted": 1, "angle_from_the_leaving_atom": 90}]}, {"point": "saddle 3", "what": "Between the two ends of its descents, H30 moves from O11 to O4.", "unstable_mode_per_cm": "554i", "that_mode_mostly_changes": ["O4–H30", "O11–H30"], "free_energy_at_25_C_kJ_per_mol": {"ωB97M-V": 78.0, "PBE0-D3(BJ)": 76.5, "r²SCAN-D4": 66.6, "LC-ωPBE-D3(BJ)": 77.1, "ωB97M-V in C-PCM": 82.1}, "energy_without_thermal_terms_by_ωB97M-V_kJ_per_mol": 14.0, "note": "By ωB97M-V, with the thermal terms, it lies under a neighbouring minimum, and so is no barrier from that side.", "centre": "Si3", "centre's_charge": 1.85, "centre's_neighbours": [{"atoms": "Si3–O8", "group": "O(Si), which leaves", "length_ang": 1.737, "bond_order": 0.58, "charge": -1.03, "hydrogen_bonds_accepted": 0}, {"atoms": "Si3–O2", "group": "O(C)", "length_ang": 1.683, "bond_order": 0.64, "charge": -0.73, "hydrogen_bonds_accepted": 1, "angle_from_the_leaving_atom": 92}, {"atoms": "Si3–O4", "group": "O(Si)", "length_ang": 1.861, "bond_order": 0.43, "charge": -0.91, "hydrogen_bonds_accepted": 1, "angle_from_the_leaving_atom": 178}, {"atoms": "Si3–O6", "group": "O(Si)", "length_ang": 1.665, "bond_order": 0.66, "charge": -1.0, "hydrogen_bonds_accepted": 0, "angle_from_the_leaving_atom": 94}, {"atoms": "Si3–O12", "group": "OH", "length_ang": 1.683, "bond_order": 0.69, "charge": -0.86, "hydrogen_bonds_accepted": 1, "angle_from_the_leaving_atom": 92}], "other_changing_bonds": [{"atoms": "O4–H30", "length_ang": 1.219, "bond_order": 0.4}, {"atoms": "O11–H30", "length_ang": 1.2, "bond_order": 0.43}]}, {"point": "intermediate 3", "what": "an adduct", "molecules": "Si₄CH₁₄O₅ + 3 H₂O", "free_energy_at_25_C_kJ_per_mol": {"ωB97M-V": 72.1, "PBE0-D3(BJ)": 75.5, "r²SCAN-D4": 70.0, "LC-ωPBE-D3(BJ)": 73.3, "ωB97M-V in C-PCM": 75.6}, "energy_without_thermal_terms_by_ωB97M-V_kJ_per_mol": 8.7, "note": "It's the same molecule as intermediate 4, but for its conformer and any protons away from the centre, with a like group named as the one that leaves. So no saddle need be crossed between them.", "centre": "Si3", "centre's_charge": 1.86, "centre's_neighbours": [{"atoms": "Si3–O8", "group": "O(Si), which leaves", "length_ang": 1.709, "bond_order": 0.61, "charge": -1.03, "hydrogen_bonds_accepted": 0}, {"atoms": "Si3–O2", "group": "O(C)", "length_ang": 1.666, "bond_order": 0.67, "charge": -0.73, "hydrogen_bonds_accepted": 1, "angle_from_the_leaving_atom": 95}, {"atoms": "Si3–O4", "group": "OH(Si)", "length_ang": 1.986, "bond_order": 0.33, "charge": -0.84, "hydrogen_bonds_accepted": 0, "angle_from_the_leaving_atom": 177}, {"atoms": "Si3–O6", "group": "O(Si)", "length_ang": 1.659, "bond_order": 0.67, "charge": -1.0, "hydrogen_bonds_accepted": 0, "angle_from_the_leaving_atom": 96}, {"atoms": "Si3–O12", "group": "OH", "length_ang": 1.662, "bond_order": 0.73, "charge": -0.91, "hydrogen_bonds_accepted": 0, "angle_from_the_leaving_atom": 95}]}, {"point": "intermediate 4", "what": "an adduct", "molecules": "Si₄CH₁₄O₅ + 3 H₂O", "free_energy_at_25_C_kJ_per_mol": {"ωB97M-V": 72.3, "PBE0-D3(BJ)": 74.7, "r²SCAN-D4": 69.4, "LC-ωPBE-D3(BJ)": 72.9, "ωB97M-V in C-PCM": 73.3}, "energy_without_thermal_terms_by_ωB97M-V_kJ_per_mol": 9.7, "note": "It's the same molecule as intermediate 3, but for its conformer and any protons away from the centre, with a like group named as the one that leaves. So no saddle need be crossed between them.", "centre": "Si3", "centre's_charge": 1.86, "centre's_neighbours": [{"atoms": "Si3–O8", "group": "OH(Si), which leaves", "length_ang": 1.976, "bond_order": 0.34, "charge": -0.84, "hydrogen_bonds_accepted": 0}, {"atoms": "Si3–O2", "group": "O(C)", "length_ang": 1.65, "bond_order": 0.72, "charge": -0.74, "hydrogen_bonds_accepted": 0, "angle_from_the_leaving_atom": 90}, {"atoms": "Si3–O4", "group": "O(Si)", "length_ang": 1.709, "bond_order": 0.6, "charge": -1.03, "hydrogen_bonds_accepted": 0, "angle_from_the_leaving_atom": 176}, {"atoms": "Si3–O6", "group": "O(Si)", "length_ang": 1.662, "bond_order": 0.66, "charge": -1.01, "hydrogen_bonds_accepted": 0, "angle_from_the_leaving_atom": 82}, {"atoms": "Si3–O11", "group": "OH", "length_ang": 1.676, "bond_order": 0.69, "charge": -0.87, "hydrogen_bonds_accepted": 1, "angle_from_the_leaving_atom": 83}]}, {"point": "saddle 4", "what": "Between the two ends of its descents, Si3–O8 breaks.", "unstable_mode_per_cm": "99i", "that_mode_mostly_changes": ["Si3–O8"], "free_energy_at_25_C_kJ_per_mol": {"ωB97M-V": 71.6, "PBE0-D3(BJ)": 76.8, "r²SCAN-D4": 70.2, "LC-ωPBE-D3(BJ)": 76.1, "ωB97M-V in C-PCM": 72.6}, "energy_without_thermal_terms_by_ωB97M-V_kJ_per_mol": 10.3, "note": "By ωB97M-V, with the thermal terms, it lies under a neighbouring minimum, and so is no barrier from that side.", "centre": "Si3", "centre's_charge": 1.89, "centre's_neighbours": [{"atoms": "Si3–O8", "group": "OH(Si), which leaves", "length_ang": 2.231, "bond_order": 0.22, "charge": -0.86, "hydrogen_bonds_accepted": 0}, {"atoms": "Si3–O2", "group": "O(C)", "length_ang": 1.649, "bond_order": 0.69, "charge": -0.73, "hydrogen_bonds_accepted": 1, "angle_from_the_leaving_atom": 84}, {"atoms": "Si3–O4", "group": "O(Si)", "length_ang": 1.637, "bond_order": 0.7, "charge": -1.0, "hydrogen_bonds_accepted": 0, "angle_from_the_leaving_atom": 79}, {"atoms": "Si3–O6", "group": "O(Si)", "length_ang": 1.679, "bond_order": 0.65, "charge": -1.02, "hydrogen_bonds_accepted": 0, "angle_from_the_leaving_atom": 177}, {"atoms": "Si3–O13", "group": "OH", "length_ang": 1.656, "bond_order": 0.73, "charge": -0.86, "hydrogen_bonds_accepted": 1, "angle_from_the_leaving_atom": 80}]}, {"point": "the products' complex", "molecules": "Si₃CH₁₀O₄ + SiH₄O + 3 H₂O", "free_energy_at_25_C_kJ_per_mol": {"ωB97M-V": 28.5, "PBE0-D3(BJ)": 24.5, "r²SCAN-D4": 22.2, "LC-ωPBE-D3(BJ)": 31.4, "ωB97M-V in C-PCM": 33.9}, "energy_without_thermal_terms_by_ωB97M-V_kJ_per_mol": -28.2, "centre": "Si3", "centre's_charge": 1.94, "centre's_neighbours": [{"atoms": "Si3–O8", "group": "OH(Si), which leaves", "length_ang": 4.493, "bond_order": 0, "charge": -0.91, "hydrogen_bonds_accepted": 1}, {"atoms": "Si3–O2", "group": "O(C)", "length_ang": 1.638, "bond_order": 0.71, "charge": -0.74, "hydrogen_bonds_accepted": 1}, {"atoms": "Si3–O4", "group": "O(Si)", "length_ang": 1.615, "bond_order": 0.74, "charge": -1.01, "hydrogen_bonds_accepted": 0}, {"atoms": "Si3–O6", "group": "O(Si)", "length_ang": 1.641, "bond_order": 0.69, "charge": -1.01, "hydrogen_bonds_accepted": 1}, {"atoms": "Si3–O10", "group": "OH", "length_ang": 1.614, "bond_order": 0.81, "charge": -0.92, "hydrogen_bonds_accepted": 0}]}], "barrier": {"at_25_C_kJ_per_mol": {"ωB97M-V": 84.3, "PBE0-D3(BJ)": 82.9, "r²SCAN-D4": 72.7, "LC-ωPBE-D3(BJ)": 84.5, "ωB97M-V in C-PCM": 91.8}, "range_over_the_methods_kJ_per_mol": 19.1, "that_range_as_percent_of_ωB97M-V's_barrier": 23, "by_ωB97M-V_it_runs": "from the separate reactants to intermediate 2", "its_parts_by_ωB97M-V_kJ_per_mol": {"energy_in_a_vacuum": 11.3, "the_continuum": 0.4, "zero_point_energy": 14.9, "thermal_enthalpy": -7.4, "minus_T_times_entropy": 65.2}, "the_same_rise_by_the_structures'_B3LYP-D4_kJ_per_mol": 91.7}, "rates": [{"celsius": 25, "barrier_by_ωB97M-V_kJ_per_mol": 84.3, "log10_of_the_rate_per_second_in_pure_water": {"ωB97M-V": -2.0, "PBE0-D3(BJ)": -1.7, "r²SCAN-D4": 0.1, "LC-ωPBE-D3(BJ)": -2.0, "ωB97M-V in C-PCM": -3.3}}, {"celsius": 80, "barrier_by_ωB97M-V_kJ_per_mol": 95.7, "log10_of_the_rate_per_second_in_pure_water": {"ωB97M-V": -1.3, "PBE0-D3(BJ)": -1.1, "r²SCAN-D4": 0.4, "LC-ωPBE-D3(BJ)": -1.3, "ωB97M-V in C-PCM": -2.4}}, {"celsius": 160, "barrier_by_ωB97M-V_kJ_per_mol": 112.2, "log10_of_the_rate_per_second_in_pure_water": {"ωB97M-V": -0.6, "PBE0-D3(BJ)": -0.4, "r²SCAN-D4": 0.8, "LC-ωPBE-D3(BJ)": -0.6, "ωB97M-V in C-PCM": -1.5}}], "net_reaction": {"about": "That bond's reaction with the neutral reagent, between separate molecules in the continuum with no explicit water, each at 1 mol/L but for water, which is pure. Against eight measured equilibria, ωB97M-V's net reactions are 28 kJ/mol (109%) too favourable for the four in which HF replaces a borate's OH, and 6 (47%) off on average for the rest.", "smiles": "CO[Si](O[SiH3])(O[SiH3])O[SiH3] + O >> CO[Si](O)(O[SiH3])O[SiH3] + O[SiH3]", "free_energy_at_25_C_kJ_per_mol": {"ωB97M-V": 5.5, "PBE0-D3(BJ)": 6.6, "r²SCAN-D4": 4.6, "LC-ωPBE-D3(BJ)": 8.7, "CCSD(T)": 7.6, "ωB97M-V in C-PCM": 5.8}, "energy_without_thermal_terms_by_ωB97M-V_kJ_per_mol": 20.3}, "other_saddles_or_held_points": {"about": "These are the structures' own B3LYP-D4 energies, with no thermal terms, above the reactants' complex. None is on the paths above.", "list": [{"between": ["the products' complex", "intermediate 2"], "is_a_saddle": true, "energy_kJ_per_mol": 60.1, "changing_bonds_ang": ["Si–O 1.87", "O–H 1.25", "O–H 1.18"]}, {"between": ["intermediate 2", "an adduct"], "is_a_saddle": true, "energy_kJ_per_mol": 60.8, "changing_bonds_ang": ["O–H 1.48", "O–H 1.04", "O–H 1.21", "O–H 1.21"]}, {"between": ["intermediate 4", "intermediate 2"], "is_a_saddle": true, "energy_kJ_per_mol": 61.0, "changing_bonds_ang": ["O–H 1.24", "O–H 1.18"]}, {"between": ["intermediate 1", "an adduct"], "is_a_saddle": true, "energy_kJ_per_mol": 70.7, "changing_bonds_ang": ["O–H 1.61", "O–H 1.17", "O–H 1.24"]}, {"between": ["intermediate 1", "a side reaction's product"], "is_a_saddle": true, "energy_kJ_per_mol": 71.5, "changing_bonds_ang": ["O–H 1.61", "O–H 1.17", "O–H 1.24"]}, {"between": ["the reactants' complex", "intermediate 2"], "is_a_saddle": true, "energy_kJ_per_mol": 73.9, "changing_bonds_ang": ["O–H 1.47", "O–H 1.19", "O–H 1.05", "O–H 1.24"]}, {"between": ["the products' complex", "intermediate 1"], "is_a_saddle": true, "energy_kJ_per_mol": 74.3, "changing_bonds_ang": ["O–H 1.56", "O–H 1.19", "O–H 1.02", "O–H 1.55", "O–H 1.22", "O–H 1.02"]}, {"between": ["intermediate 4", "intermediate 1"], "is_a_saddle": true, "energy_kJ_per_mol": 74.6, "changing_bonds_ang": ["O–H 1.56", "O–H 1.22", "O–H 1.02", "O–H 1.20", "O–H 1.02", "O–H 1.56"]}]}, "starts_in_the_search": 9844, "series": ["Si(OSiH₃)₂R–OSiH₃, in which what changes is the group R on the centre", "Si(OSiH₃)₂(OCH₃)–OSiH₃ with each etchant"], "structures_ang": {"the separate cluster": ["C -2.039 -2.086 0.802", "O -0.681 -1.730 1.078", "Si 0.052 -0.384 0.533", "O -0.787 0.929 0.980", "Si -1.708 2.225 0.551", "O 1.518 -0.348 1.210", "Si 3.153 -0.297 0.998", "O 0.167 -0.427 -1.084", "Si 0.552 0.275 -2.524", "H -2.269 -3.006 1.355", "H -2.183 -2.268 -0.276", "H -2.727 -1.289 1.127", "H -3.085 2.027 1.058", "H -1.120 3.444 1.151", "H -1.728 2.349 -0.927", "H 3.459 -0.182 -0.449", "H 3.746 -1.539 1.543", "H 3.686 0.878 1.723", "H 1.116 1.626 -2.289", "H 1.551 -0.574 -3.213", "H -0.674 0.378 -3.347"], "the reactants' complex": ["C 2.021 0.005 -1.705", "O 0.825 -0.570 -1.157", "Si -0.530 0.268 -0.814", "O -1.158 0.934 -2.145", "Si -2.230 0.919 -3.398", "O -1.538 -0.783 -0.130", "Si -2.868 -1.049 0.814", "O -0.181 1.485 0.219", "Si -0.267 3.147 0.239", "O 3.297 -0.799 1.599", "O 1.592 -2.691 0.507", "O 0.970 0.319 2.625", "O -0.110 -2.213 2.661", "H 2.750 -0.805 -1.840", "H 1.813 0.474 -2.679", "H 2.437 0.756 -1.016", "H -1.540 0.439 -4.618", "H -2.719 2.300 -3.604", "H -3.362 0.020 -3.071", "H -4.069 -0.564 0.094", "H -2.976 -2.504 1.051", "H -2.729 -0.318 2.094", "H -1.678 3.573 0.097", "H 0.277 3.583 1.543", "H 0.542 3.698 -0.872", "H 3.653 -0.279 0.863", "H 2.790 -1.532 1.170", "H 0.957 -2.638 1.260", "H 1.242 -2.046 -0.143", "H 1.844 0.020 2.277", "H 0.553 0.774 1.870", "H 0.178 -2.640 3.481", "H 0.215 -1.281 2.729"], "saddle 1": ["C 1.194 2.068 0.803", "O 0.901 0.832 0.154", "Si -0.398 0.354 -0.742", "O 0.429 -0.651 -1.816", "Si 1.970 -0.991 -2.250", "O -1.368 -0.791 -0.079", "Si -1.456 -2.431 -0.254", "O -1.011 1.432 -1.813", "Si -0.939 1.573 -3.458", "O 1.940 -1.166 1.762", "O -0.189 -1.535 3.422", "O -1.646 1.586 0.612", "O -1.608 0.769 3.157", "H 0.740 2.099 1.804", "H 0.829 2.921 0.212", "H 2.286 2.143 0.900", "H 1.928 -1.759 -3.518", "H 2.643 -1.814 -1.212", "H 2.763 0.247 -2.460", "H -0.149 -3.071 0.026", "H -1.904 -2.795 -1.619", "H -2.453 -2.909 0.733", "H -1.646 2.826 -3.811", "H 0.466 1.653 -3.923", "H -1.610 0.423 -4.110", "H 1.613 -0.469 1.149", "H 2.162 -1.916 1.189", "H -0.681 -2.329 3.166", "H 0.580 -1.486 2.799", "H -1.507 2.545 0.585", "H -1.092 -0.074 3.257", "H -1.602 1.321 1.573", "H -1.186 1.395 3.764"], "intermediate 1": ["C 1.321 2.037 0.971", "O 0.993 0.881 0.201", "Si -0.377 0.477 -0.645", "O 0.453 -0.530 -1.753", "Si 1.997 -0.783 -2.219", "O -1.332 -0.732 -0.040", "Si -1.372 -2.352 -0.350", "O -1.011 1.500 -1.778", "Si -1.027 1.466 -3.428", "O 1.937 -1.215 1.748", "O -0.221 -1.528 3.383", "O -1.383 1.675 0.620", "O -1.675 0.722 3.029", "H 0.845 2.001 1.962", "H 1.010 2.957 0.455", "H 2.412 2.049 1.099", "H 1.973 -1.548 -3.491", "H 2.746 -1.574 -1.208", "H 2.725 0.492 -2.449", "H -0.061 -2.995 -0.095", "H -1.797 -2.626 -1.744", "H -2.374 -2.929 0.579", "H -1.793 2.655 -3.870", "H 0.346 1.542 -3.985", "H -1.694 0.241 -3.929", "H 1.647 -0.499 1.137", "H 2.123 -1.971 1.171", "H -0.698 -2.338 3.147", "H 0.559 -1.492 2.772", "H -2.273 1.875 0.288", "H -1.145 -0.110 3.163", "H -1.498 1.312 1.558", "H -1.354 1.340 3.703"], "saddle 2": ["C -1.874 1.565 1.383", "O -1.438 0.215 1.382", "Si -0.078 -0.444 0.670", "O 0.193 0.939 -0.367", "Si 1.470 1.961 -0.457", "O 1.423 -0.243 1.384", "Si 2.275 -1.134 2.472", "O -0.381 -1.944 1.515", "Si -1.485 -2.341 2.651", "O 0.050 0.866 -4.199", "O -1.712 1.391 -2.243", "O -0.145 -1.385 -0.807", "O 1.117 -1.058 -2.832", "H -2.699 1.652 2.106", "H -2.241 1.874 0.393", "H -1.069 2.253 1.687", "H 1.727 2.672 0.821", "H 1.133 2.977 -1.487", "H 2.718 1.275 -0.882", "H 2.628 -2.471 1.932", "H 1.545 -1.303 3.753", "H 3.529 -0.388 2.741", "H -2.876 -2.341 2.125", "H -1.438 -1.463 3.849", "H -1.176 -3.726 3.099", "H -0.674 1.134 -3.570", "H -0.277 -2.335 -0.654", "H 0.729 -0.304 -3.398", "H -2.027 2.302 -2.139", "H -1.062 1.256 -1.506", "H -0.399 0.545 -4.996", "H 2.033 -0.813 -2.620", "H 0.483 -1.186 -1.807"], "intermediate 2": ["C -1.222 1.612 1.222", "O -1.014 0.240 0.898", "Si 0.415 -0.399 0.249", "O 0.577 1.013 -0.857", "Si 1.839 2.066 -0.960", "O 1.877 0.028 0.939", "Si 2.840 -0.666 2.078", "O 0.251 -1.817 1.272", "Si -0.812 -2.132 2.470", "O -3.110 0.049 -0.866", "O -1.373 1.156 -2.444", "O 0.347 -1.381 -1.128", "O -0.408 -0.883 -3.663", "H -2.096 1.673 1.887", "H -1.415 2.215 0.322", "H -0.351 2.033 1.748", "H 2.034 2.856 0.280", "H 1.488 3.012 -2.053", "H 3.114 1.400 -1.324", "H 3.319 -2.004 1.652", "H 2.156 -0.785 3.388", "H 4.013 0.228 2.238", "H -2.204 -2.305 1.974", "H -0.823 -1.096 3.536", "H -0.401 -3.416 3.102", "H -2.450 -0.072 -0.140", "H 0.219 -2.310 -0.888", "H -1.072 0.416 -3.084", "H -2.146 0.756 -1.910", "H -0.572 1.187 -1.767", "H -3.348 -0.846 -1.152", "H 0.349 -0.689 -4.237", "H -0.021 -1.138 -2.782"], "saddle 3": ["C -1.225 1.598 1.247", "O -1.045 0.225 0.903", "Si 0.358 -0.452 0.266", "O 0.531 0.999 -0.886", "Si 1.837 2.028 -0.966", "O 1.827 0.019 0.892", "Si 2.837 -0.592 2.041", "O 0.224 -1.847 1.293", "Si -0.805 -2.182 2.517", "O -3.159 0.081 -0.874", "O -1.310 1.214 -2.438", "O 0.257 -1.398 -1.122", "O -0.341 -0.886 -3.726", "H -2.093 1.665 1.918", "H -1.414 2.214 0.355", "H -0.341 1.994 1.770", "H 2.022 2.797 0.285", "H 1.502 2.979 -2.057", "H 3.084 1.318 -1.327", "H 3.347 -1.930 1.656", "H 2.170 -0.680 3.362", "H 3.978 0.349 2.141", "H -2.203 -2.370 2.047", "H -0.804 -1.138 3.575", "H -0.358 -3.457 3.139", "H -2.495 -0.053 -0.157", "H 0.122 -2.333 -0.905", "H -1.044 0.511 -3.100", "H -2.097 0.830 -1.950", "H -0.401 1.155 -1.657", "H -3.399 -0.811 -1.168", "H 0.456 -0.709 -4.248", "H -0.017 -1.136 -2.824"], "intermediate 3": ["C -0.697 -0.264 -2.031", "O -0.642 -0.643 -0.657", "Si 0.509 -0.300 0.498", "O 0.899 1.400 -0.453", "Si 2.381 1.788 -1.146", "O 2.094 -0.599 0.110", "Si 3.196 -1.764 0.491", "O 0.251 -1.741 1.379", "Si -0.487 -3.171 1.085", "O -3.225 -0.384 0.239", "O -0.959 3.153 -0.462", "O 0.107 0.719 1.748", "O -2.996 2.214 1.025", "H -1.430 -0.915 -2.525", "H 0.281 -0.398 -2.517", "H -1.013 0.783 -2.142", "H 3.450 1.861 -0.130", "H 2.169 3.137 -1.726", "H 2.724 0.841 -2.225", "H 2.732 -3.102 0.054", "H 3.458 -1.786 1.950", "H 4.444 -1.418 -0.229", "H -0.034 -4.138 2.116", "H -0.144 -3.714 -0.254", "H -1.965 -3.046 1.175", "H -3.381 -1.025 0.950", "H -0.213 0.234 2.523", "H -1.726 2.833 0.090", "H -0.662 3.974 -0.040", "H 0.157 2.113 -0.448", "H -2.302 -0.559 -0.060", "H -3.840 2.653 0.842", "H -3.136 1.265 0.772"], "intermediate 4": ["C 2.731 0.780 0.242", "O 1.969 0.042 -0.701", "Si 0.413 -0.507 -0.690", "O 0.620 -1.492 -2.070", "Si 1.915 -1.915 -2.974", "O 0.003 -1.740 0.347", "Si -0.201 -3.367 0.175", "O 0.043 0.585 0.915", "Si -0.428 -0.048 2.402", "O -2.740 3.351 0.949", "O -0.809 0.423 -1.360", "O -3.222 0.905 -0.152", "O -0.067 3.125 0.726", "H 2.720 0.300 1.233", "H 3.768 0.815 -0.121", "H 2.358 1.810 0.345", "H 3.000 -2.516 -2.156", "H 1.462 -2.928 -3.961", "H 2.474 -0.757 -3.720", "H 1.042 -4.018 -0.303", "H -0.541 -3.892 1.519", "H -1.309 -3.669 -0.762", "H -0.583 1.148 3.267", "H -1.726 -0.745 2.311", "H 0.624 -0.920 2.959", "H -2.982 2.450 0.612", "H -3.002 3.353 1.883", "H -1.046 3.300 0.796", "H -0.970 0.197 -2.289", "H -2.349 0.689 -0.560", "H -3.388 0.194 0.484", "H 0.031 1.608 0.807", "H 0.193 3.440 -0.153"], "saddle 4": ["C -1.547 -1.466 0.966", "O -1.077 -0.836 -0.228", "Si -0.308 0.616 -0.364", "O -0.500 1.664 0.879", "Si -1.340 3.059 1.151", "O -1.289 1.331 -1.524", "Si -2.725 0.944 -2.220", "O 1.073 -0.254 1.156", "Si 1.402 0.453 2.623", "O 3.660 -0.442 -1.011", "O 0.179 -2.972 -1.490", "O 2.247 -2.423 0.287", "O 1.113 0.638 -1.214", "H -1.827 -0.719 1.722", "H -0.773 -2.126 1.384", "H -2.432 -2.063 0.705", "H -1.115 3.425 2.567", "H -0.844 4.141 0.269", "H -2.788 2.848 0.911", "H -3.158 2.106 -3.033", "H -3.761 0.659 -1.195", "H -2.588 -0.240 -3.104", "H 2.415 -0.401 3.295", "H 1.960 1.811 2.439", "H 0.189 0.515 3.469", "H 1.577 -2.714 -0.376", "H 3.972 -0.562 -1.920", "H -0.330 -2.188 -1.184", "H 0.413 -2.775 -2.409", "H 2.898 -1.899 -0.236", "H 1.520 -1.120 0.892", "H 2.782 -0.004 -1.097", "H 1.001 0.994 -2.110"], "the products' complex": ["C -1.461 0.677 1.831", "O -0.343 -0.178 1.547", "Si -0.311 -1.326 0.378", "O -1.530 -2.365 0.584", "Si -2.212 -3.859 0.691", "O -0.507 -0.600 -1.080", "Si -1.676 -0.398 -2.244", "O 1.442 2.724 -0.466", "Si 0.029 3.525 -0.777", "O 1.098 -2.109 0.458", "O 2.028 1.309 1.861", "O 3.289 -0.574 0.381", "O 2.076 0.547 -1.862", "H -1.759 1.240 0.934", "H -1.154 1.382 2.614", "H -2.316 0.083 2.189", "H -2.819 -4.210 -0.614", "H -3.259 -3.818 1.737", "H -1.177 -4.858 1.048", "H -2.869 0.249 -1.652", "H -1.091 0.459 -3.297", "H -2.050 -1.717 -2.805", "H -0.315 4.278 0.450", "H -1.061 2.574 -1.108", "H 0.187 4.472 -1.911", "H 1.958 -1.608 0.435", "H 1.697 1.952 -1.051", "H 1.847 1.926 1.117", "H 1.212 0.766 1.898", "H 3.000 0.140 1.011", "H 4.163 -0.874 0.670", "H 1.226 0.078 -1.762", "H 2.661 0.113 -1.203"]}, "run_times": ["search by a learned potential (OrbMol-v2) plus a model of solvation (33 atoms): 918 s on 32 vCPUs (AMD EPYC).", "convergence of saddles, with the descents to their ends, by B3LYP-D4 in C-PCM water, in PySCF, 11 runs (33 atoms): 463 to 1,991 s each on 16 vCPUs (AMD EPYC, Intel Xeon).", "relaxation of the lowest candidates by B3LYP-D4 in C-PCM water, in PySCF, 9 runs (33 atoms): 61 to 731 s each on 16 vCPUs (AMD EPYC, Intel Xeon).", "vibrations by B3LYP-D4 in C-PCM water, in PySCF, 10 runs (33 atoms): 806 to 1,190 s each on 32 vCPUs (AMD EPYC, Intel Xeon).", "def2-TZVPD single points in PySCF, in four functionals in SMD water, and in ωB97M-V also in C-PCM and a vacuum, 14 runs (33 atoms): 686 to 1,122 s each on 8 vCPUs (AMD EPYC, Intel Xeon).", "search by a learned potential (OrbMol-v2) plus a model of solvation, 3 runs (12 to 21 atoms): 177 to 287 s each on 16 vCPUs (AMD EPYC, Intel Xeon).", "relaxation of the lowest candidates by B3LYP-D4 in C-PCM water, in PySCF, 2 runs (18 to 21 atoms): 211 to 227 s each on 8 vCPUs (AMD EPYC).", "vibrations by B3LYP-D4 in C-PCM water, in PySCF, 2 runs (18 to 21 atoms): 271 to 472 s each on 16 vCPUs (AMD EPYC, Intel Xeon).", "relaxation of the lowest candidates by B3LYP-D4 in C-PCM water, in PySCF, 3 runs (3 to 12 atoms): 17 to 133 s each on 4 vCPUs (AMD EPYC).", "vibrations by B3LYP-D4 in C-PCM water, in PySCF, 3 runs (3 to 12 atoms): 7 to 235 s each on 4 vCPUs (AMD EPYC, Intel Xeon).", "search by a learned potential (OrbMol-v2) plus a model of solvation, 2 runs (3 to 6 atoms): 10 to 18 s each on 4 vCPUs (AMD EPYC).", "def2-TZVPD single points in PySCF, in four functionals in SMD water, and in ωB97M-V also in C-PCM and a vacuum, 5 runs (3 to 21 atoms): 18 to 458 s each on 4 vCPUs (AMD EPYC, Intel Xeon)."]}